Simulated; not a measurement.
{"formula": "BaVMoO6", "space_group": "C2", "property": "magnetic ground state among collinear orders", "method": {"name": "r²SCAN+U (U = 1 eV on V and 2.7 eV on Mo)", "program": "dft", "known_error": "On oxides and halides with a U in our tests, it told rightly whether a magnet has a net moment or is an antiferromagnet in 158 of 184, missed measured ordered moments by 0.3 μB on average, and gave an order to 10 of 11 that really have none. Its competing phases and elements may have used any of our builds. Put on one zero, their energies agreed within 0.13 meV per atom in nine of ten, but about one magnetic run in fifty ended in another state."}, "notes": ["The moments are spins alone, and a site's is that within a sphere whose radius is about 0.4 of its atom's shortest bond.", "A label such as O3 counts that element's sites, in the structure's order.", "A U can give moments to a compound with one d electron that really has none, as it does the metal SrVO₃, and VO₂, whose ions really pair."], "caution": "Some of these results are doubtful; see the notes after them.", "values": {"magnetic_order": "ferromagnetic", "kind_of_order_is_decided_in_this_method": false, "net_moment_μB_per_formula_unit": 1.0, "magnetisation_T": 0.089, "site_moments_μB": {"V": 0.77, "Mo": 0.07, "O3": -0.04}, "list_of_orders": [{"order": "parallel spins", "energy_meV_per_magnetic_atom": 0}, {"order": "spins opposed in none of the V–V pairs at 5.07 Å, none at 5.24 Å and all at 5.65 Å", "energy_meV_per_magnetic_atom": 0.3}, {"order": "spins opposed in none of the V–V pairs at 5.07 Å, half at 5.24 Å and none at 5.65 Å", "energy_meV_per_magnetic_atom": 3.0}, {"order": "spins opposed in none of the V–V pairs at 5.07 Å, all at 5.24 Å and all at 5.65 Å", "energy_meV_per_magnetic_atom": 5.9}, {"order": "spins opposed in all of the V–V pairs at 5.07 Å, half at 5.24 Å and all at 5.65 Å", "energy_meV_per_magnetic_atom": 5.9}]}, "structure": {"cell": {"a": 5.072, "b": 9.17, "c": 5.65, "beta": 92.17}, "sites": [["Ba", "2a", 0, 0, 0], ["V", "2b", 0, 0.3418, 0.5], ["Mo", "2b", 0, 0.6654, 0.5], ["O", "4c", 0.109, 0.5036, 0.3135], ["O", "4c", 0.2091, 0.2042, 0.2986], ["O", "4c", 0.2083, 0.7986, 0.3056]], "relaxed_in": "r²SCAN+U (U = 1 eV on V and 2.7 eV on Mo)", "starting_structure": "a calculated one from the Alexandria database"}, "ground_state": {"method": "r²SCAN+U", "program": "dft", "energy_above_hull_meV_per_atom": 91}, "notes_on_the_results": {"notes": ["By their coarse meshes of k-points, the list's energies can be several meV off.", "The magnetic order is undecided, since the lowest states are too close to rank with confidence. One of them has opposed spins and no net moment, and the values are for another.", "This is the lowest state found from eight collinear starts. The list's distances and energies, per V, are from rougher runs with fewer k-points, on the structure relaxed from parallel spins. With the full k-points, and relaxed only where that promised a gain, the best other state lies 0.3 meV per V higher. The gap depends on the order: in r²SCAN+U and on the same k-points, another state, with opposed spins and no net moment, has a gap that is 0.07 eV wider. The list leaves out further states, from +5.9 up.", "The electrons with a U may settle in several states, and this is the lowest that a search found in this cell."]}}